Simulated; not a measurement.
{"formula": "BiAlGeO5", "space_group": "Pbam", "property": "refractive index and optical absorption", "method": {"name": "r²SCAN by independent particles, moved to HSE06's gap, without excitons, local fields, phonons or spin–orbit coupling", "program": "dft", "known_error": "In our tests on 54 crystals with direct gaps over 1.2 eV, it missed the refractive index measured below the gap by 3% on average, while Abbe numbers were about a quarter too high, and absorption near the edge was often only half the measured."}, "notes": ["If p, d or f levels of Bi form a band edge, spin–orbit coupling mixes them, which can brighten a weak or forbidden transition, though not one that parity forbids, and can shrink the spread between polarisations.", "The onsets share the error of HSE06's gap. In our tests on 56 compounds of Tl, Pb or Bi, HSE06 without spin–orbit coupling missed the measured gap by 0.5 eV on average, and was usually too wide.", "Coordinates of k are in the reciprocal axes of the conventional cell.", "The remaining notes are on the crystal's structure and ground state.", "With spin–orbit coupling a gap in r²SCAN is usually too narrow, so it needn't be nearer the real one than the gap without."], "caution": "Some of these results are doubtful; see the notes after them.", "values": {"refractive_index_at_long_wavelengths": 2.1, "electronic_permittivity": 4.41, "refractive_index_at_589_nm": 2.15, "refractive_index_at_589_nm_by_polarisation": {"along a": 2.12, "along b": 2.18, "along c": 2.16}, "birefringence_at_long_wavelengths": 0.052, "birefringence_at_589_nm": 0.06, "abbe_number": 28, "onset_of_direct_absorption_at_1_per_μm_eV": 4.34, "onset_above_band_gap_eV": 1.04, "onset_of_direct_absorption_at_10_per_μm_eV": 4.8, "direct_absorption_at_589_nm_per_μm": 0, "efficiency_of_an_ideal_solar_cell_0.5_μm_thick_by_direct_absorption_percent": 0.0}, "structure": {"cell": {"a": 7.456, "b": 8.382, "c": 5.747}, "sites": [["Bi", "4g", 0.1598, 0.3296, 0], ["Al", "4e", 0, 0, 0.2556], ["Ge", "4h", 0.121, 0.6425, 0.5], ["O", "4f", 0, 0.5, 0.2965], ["O", "4g", 0.1542, 0.0502, 0], ["O", "4h", 0.1527, 0.0744, 0.5], ["O", "8i", 0.1123, 0.7922, 0.2651]], "relaxed_in": "r²SCAN", "starting_structure": "a guess, made by putting other elements into another crystal's structure, and relaxing or resizing it with learned potentials"}, "ground_state": {"method": "r²SCAN", "program": "dft", "energy_above_hull_meV_per_atom": 13, "magnetic_order": "none"}, "notes_on_the_results": {"notes": ["Every transition is moved up by 0.68 eV, which makes the least direct gap 3.30 eV, as in HSE06. That is also its band gap.", "The transition across r²SCAN's least direct gap, at the zone-boundary point k = (0, 0, 0.5), is forbidden or nearly so: its Kane energy 2|p|²/m is under 0.01 eV. The first transition at that point whose mean Kane energy is 1 eV or more lies 1.06 eV higher.", "Direct absorption that is under 1 per μm, but can still matter in a thick piece, begins at the least direct gap of 3.30 eV.", "Some polarisation reaches 1 per μm at 4.20 eV, and at 4.81 eV all of them do, a spread of 0.60 eV. By axis, it is first reached at 4.81 eV along a, 4.75 eV along b and 4.20 eV along c.", "Up to 10 eV, the mean ε₂, smoothed by 0.1 eV, has peaks of 5.9 at 6.4 eV and 5.7 at 7.5 eV.", "Spin–orbit coupling, which is left out, narrows the least direct gap by 0.30 eV, and may move the onsets by as much.", "The remaining notes are on the crystal's structure and ground state.", "Without spin–orbit coupling, a wide gap in r²SCAN of an oxide of Bi is typically within about 10% of the measured edge of absorption."]}, "run_times": {"this_property": ["HSE06 single point with band energies (32 atoms, 36 k-points, bands at 3 k-points): 52 s on 16 vCPUs (AMD EPYC).", "r²SCAN single point with independent-particle optics, 2 runs (32 atoms, 48 k-points): 32 s (1 k-point for the optics, 47 empty bands) and 12 min (84 empty bands, k·p interpolation between the k-points) on 4 vCPUs (AMD EPYC).", "Together these used 65 vCPU-minutes."]}}